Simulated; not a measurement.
{"formula": "Yb2Co3O8", "space_group": "C2", "property": "orbital make-up of the electronic states", "method": {"name": "r²SCAN+U (U = 2.3 eV on Co), with Löwdin's projections of the states", "program": "our DFT code", "known_error": "In our tests on eleven compounds of Cr to Ni, VASP's U, which acts on other orbitals than our DFT code's, gave the d states 1 to 9 points more of the valence edge, in one made the lowest empty state another band's, and moved the d states' centre up by up to 0.4 eV and the anion's p down by up to 0.6 in the five where those were compared, while another choice of orbitals often changes a share by 10 to 60% of itself."}, "notes": ["Our DFT code projects the states on free atoms' orbitals, made orthogonal by Löwdin's method, and our own script averages over energy, so counts and shares are approximate.", "A shell's centre is the mean energy of the middle 80% of its filled states, over all its element's atoms, and its marks are the means around their 10% and 90% points. Its count includes its share of the bonds, so a formally empty shell has one too.", "What a shell has below the lowest energy that is counted, as in the 2s bands of N, O and F, is left out, so its count can be short.", "Energies are from the valence-band top, and states are counted down to −12 eV. A shell may have gaps between its marks, so its centre is a mean and needn't be a level. Weight in a distant band can pull a mark far out, and the centre too.", "The U lowers the filled states of the shell that it acts on and raises the empty ones, so these figures depend on its size.", "The shares of the highest filled and the lowest empty state are means over any states that are degenerate with them. Those within 0.3 eV can differ, since a flatter band nearby can outweigh that state.", "The rest of the states lies in shells that aren't named, such as most elements' outer s, or in no orbital, as between the atoms. Most metals' empty p shells aren't projected on, so their neighbours' counts and shares take in part of that weight.", "The d shell of Yb is wide enough to take in part of the neighbours' states, so its weight in the filled states can be too high.", "These states are calculated without spin–orbit coupling, which would split Yb 4f.", "The remaining notes are on the crystal's structure and ground state.", "The crystal's structure is within 0.1 Å of space group C2/m.", "r²SCAN binds trivalent Yb too weakly, by about 0.6 eV for each Yb atom beyond its usual error, and divalent YbCl₂ by 0.4, in our tests against measurement. It also puts Yb's filled 4f levels too high, which narrows the gap of a compound of divalent Yb or closes it.", "Beside the open 4f shell of trivalent Ce, Eu or Yb, the gap in r²SCAN+U usually opens at the 4f levels, and was 4 to 8 times too narrow in our tests on five oxides.", "r²SCAN+U can choose the wrong magnetic order, or give one to a crystal that really has none.", "With a U, an order of the d orbitals can distort a crystal far more than it really does."], "caution": "The crystal's structure or ground state is in some doubt; see the notes after the results.", "structure": {"cell": {"a": 10.569, "b": 5.756, "c": 4.919, "beta": 110.66}, "sites": [["Yb", "4c", 0.2237, 0, 0.6698], ["Co", "2a", 0, 0.2531, 0], ["Co", "2a", 0, 0.7623, 0], ["Co", "2b", 0, 0.5026, 0.5], ["O", "4c", 0.0997, 0.5083, 0.9078], ["O", "4c", 0.1046, 0.0009, 0.9487], ["O", "4c", 0.1077, 0.7251, 0.3904], ["O", "4c", 0.1107, 0.2792, 0.4011]], "relaxed_in": "r²SCAN+U (U = 2.3 eV on Co)", "starting_structure": "a guess, made by putting other elements into another crystal's structure, and relaxing or resizing it with learned potentials"}, "values": {"filled_shells": {"Yb 5d": {"electrons_per_atom": 1.1, "centre_eV": -3.7, "lower_mark_eV": -5.7, "upper_mark_eV": -1.1}, "Yb 4f": {"electrons_per_atom": 13.0, "centre_eV": -1.66, "lower_mark_eV": -2.8, "upper_mark_eV": -0.7}, "Co 3d": {"electrons_per_atom": 7.1, "centre_eV": -2.63, "lower_mark_eV": -5.5, "upper_mark_eV": -0.6}, "O 2p": {"electrons_per_atom": 4.9, "centre_eV": -3.19, "lower_mark_eV": -5.5, "upper_mark_eV": -0.8}}, "shares_within_0.3_eV_of_the_valence_band_top_percent": {"O 2p": 46, "Co 3d": 36, "Yb 4f": 15, "Yb 5d": 1, "the rest": 2}, "shares_within_0.3_eV_of_the_conduction_band_bottom_percent": {"Yb 4f": 90, "O 2p": 6, "Co 3d": 3, "Yb 5d": 1, "the rest": 1}, "shares_of_the_highest_filled_state_percent": {"O 2p": 49, "Co 3d": 37, "Yb 4f": 11, "Yb 5d": 1, "the rest": 1}, "shares_of_the_lowest_empty_state_percent": {"Yb 4f": 93, "O 2p": 3, "Co 3d": 3, "Yb 5d": 1, "the rest": 1}, "other_spins_edge_below_the_valence_band_top_eV": 0.12, "other_spins_edge_above_the_conduction_band_bottom_eV": 1.03, "top_and_bottom_have_opposite_spins": false}, "ground_state": {"method": "r²SCAN+U", "program": "our DFT code", "energy_above_hull_meV_per_atom": 45, "magnetic_order": "ferromagnetic", "kind_of_order_is_decided_in_this_method": false}, "notes_on_the_results": {"notes": ["The remaining notes are on the crystal's structure and ground state.", "The crystal's relaxation began in space group C2/m with 13 atoms in the primitive cell, and didn't keep that symmetry.", "The magnetic order is undecided, since the lowest states are too close to rank with confidence.", "The electrons with a U may settle in several states, and this is the lowest that a search found in this cell."]}, "run_times": {"this_property": ["Our DFT code, r²SCAN+U single point with density of states (13 atoms, 252 k-points, 1,452-point k-mesh for the density of states, spin-polarised): 8.3 min on 16 vCPUs (Intel Xeon)."]}}